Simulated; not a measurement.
{"material": "amorphous Sc₂O₃", "defect": "interstitial H", "method": "These results are calculated by density functional theory, in the hybrid HSE06 unless a key names another functional. The film is modelled by 6 periodic cells, with no surface, which were chosen from 11 for a low energy and a wide gap. First the learned potential PET-MAD-S 1.6 quenched them from the melt at about 300 K/ps, with springs to keep hot anions from pairing. r²SCAN then aged each by keeping whichever of over 100 local disturbances lowered it, and r²SCAN+rVV10 relaxed it to zero stress. Plain r²SCAN then relaxed its atoms once more. Each site is a random hollow of a cell. The film only relaxes about the defect, and isn't melted or annealed with it, so an impurity that was there during growth may be bonded otherwise. The search can move the defect by a bond or more, and to another place at each charge. Our plane-wave PAW DFT code relaxed each charge at fixed volume and spin, first in r²SCAN (500 eV) from distorted starts and from the neighbouring charges' structures, and then in HSE06 (450 eV) from the best of those, at Γ. Spin–orbit coupling and zero-point motion are left out. Charged cells have Kumagai and Oba's correction, and vertical levels that of Gake et al., both in our own code, with the film's dielectric constants from perturbation theory in r²SCAN, at Γ in one to three of its cells.", "known_error": "In our tests, mostly on vacancies, H and main-group guests in oxides and nitrides, a site's thermodynamic level in HSE06 moved by 0.05 eV in VASP at the same structures (root mean square), by 0.2 in a cell four times as large, and by 0.2 with 60% more starts, which moved a mean of six sites by 0.1. Most hardly moved, and a few by 1 eV or more. Those starts moved HSE06's vertical levels by 0.4 eV, and formation energies in both HSE06 and r²SCAN by 0.2, apart from two sites in Si₃N₄. Where we compared them, HSE06's gaps of such cells lay from about 1.5 eV under measured ones (SiO₂ and AlN) to about 1 over (Nb₂O₅), so whether a level near an edge is in a real film's gap isn't settled.", "check_against_measurements": "In HSE06, eleven vertical levels in amorphous oxides were 0.9 eV from measured absorption, photoemission and detrapping energies (root mean square), which misses our bar of 0.6, though an absorption also has the attraction that these leave out. The error in a change was 1.2 eV, against 2.1 for predicting none. HSE06's thermodynamic levels in two silicate glasses failed against redox potentials in melts: under 80% of pairs were in order, and changes were worse than predicting none. A melt compensates each charge and these cells don't, and the errors follow the defect's charge, by about 1 eV for each unit.", "definitions": "A level is the Fermi level at which two relaxed charges are equal in energy, whatever barrier lies between them. A vertical level keeps the atoms of its first charge, and has no attraction between electron and hole. Each method's edges are its own highest filled and lowest empty levels of the same cell with nothing added. They can be tail states, and they and the film's own traps can lie on the miscoordinated atoms that a fast quench leaves. U is the level at which a charge gains an electron less that at which it loses one. It is given only at sites where every carrier is on or beside the defect, so its mean needn't be the difference of the mean levels. A carrier counts as spread if under about half of it lies in a sphere of 15 atoms' volume. So small a cell can't hold a shallow, hydrogen-like state. A state with no unpaired electron is spin-restricted. Each method has its own state of each charge, which is the lowest that it found, except that one with a spread carrier has to be 0.7 eV lower to count, and one with a carrier trapped elsewhere 0.5 eV. Charges that weren't tried can be lower, as the film itself can trap further carriers. A bond is any contact within 0.45 Å of the covalent radii's sum that no third atom bridges at over 80°. Formation energies have the Fermi level at the method's own valence edge, and exchange atoms with H₂ molecules. They leave out what the glass itself gained, where undoing the defect shows a gain. An atom's spin or share is that in its Voronoi cell.", "charges_tried": ["+1", "0", "−1"], "site": "2 of 6", "place_angstrom": [0.3, 4.58, 3.28], "the_host_cells_atoms_by_number_of_bonds_in_r2scan": {"O": {"3": 11, "4": 45, "5": 7}, "Sc": {"5": 8, "6": 30, "7": 4}}, "structure_before_relaxing_made_from_the_r2scan_host": {"lattice_angstrom": [[10.679, -0.24, -0.028], [-0.235, 10.701, 0.098], [-0.025, 0.101, 10.913]], "positions_angstrom": {"O1": [5.92, 8.95, 7.25], "O2": [6.5, 0.96, 1.56], "O3": [4.73, 3.15, 10.09], "O4": [3.81, 9.25, 5.46], "O5": [9.81, 4.94, 9.51], "O6": [1.84, 2.61, 9.66], "O7": [7.62, 6.35, 4.8], "O8": [2.94, 4.02, 7.15], "O9": [4.9, 6.62, 2.49], "O10": [10.43, 7.69, 9.77], "O11": [0.27, 3.4, 7.5], "O12": [9.78, 7.19, 1.46], "O13": [8.66, 9.43, 6.65], "O14": [5.4, 3.87, 2.18], "O15": [4.37, 1.11, 4.86], "O16": [0.79, 4.89, 5.34], "O17": [3.0, 8.47, 8.51], "O18": [10.64, 4.6, 1.45], "O19": [6.37, 9.04, 4.39], "O20": [2.04, 5.55, 9.33], "O21": [6.69, 1.15, 6.98], "O22": [1.56, 1.5, 5.84], "O23": [7.28, 8.79, 1.49], "O24": [6.85, 0.42, 9.81], "O25": [7.48, 5.99, 2.14], "O26": [5.34, 8.42, 10.46], "O27": [2.29, 5.14, 2.94], "O28": [6.1, 3.7, 5.0], "O29": [8.24, 4.05, 6.85], "O30": [1.29, 0.36, 8.32], "O31": [7.5, 6.68, 7.44], "O32": [1.8, 9.59, 10.68], "O33": [0.9, 9.57, 5.97], "O34": [9.41, 0.89, 8.47], "O35": [2.54, 3.85, 0.85], "O36": [9.06, 3.63, 4.31], "O37": [9.48, 1.37, 5.72], "O38": [9.7, -0.19, 11.23], "O39": [3.92, 1.31, 7.78], "O40": [8.08, 3.59, 1.12], "O41": [8.03, 8.69, 9.21], "O42": [1.45, 1.08, 0.92], "O43": [2.27, 7.43, 3.95], "O44": [7.36, 2.96, 9.67], "O45": [1.53, 10.26, 3.21], "O46": [9.19, 9.48, 3.32], "O47": [4.82, 6.32, 5.17], "O48": [4.97, 6.29, 7.97], "O49": [2.33, 6.69, 6.5], "O50": [10.19, 6.74, 4.07], "O51": [10.32, 6.41, 6.93], "O52": [7.57, 6.5, 10.36], "O53": [10.01, 2.49, 10.49], "O54": [8.98, 1.26, 2.2], "O55": [6.88, 1.05, 4.25], "O56": [2.14, 6.92, 0.93], "O57": [3.67, 1.61, 2.14], "O58": [4.33, 9.41, 2.17], "O59": [0.57, 2.4, 3.29], "O60": [5.45, 3.69, 7.64], "O61": [4.99, 5.65, 10.79], "O62": [4.11, 0.42, 10.58], "O63": [3.42, 3.53, 4.47], "Sc64": [9.56, 3.13, 2.46], "Sc65": [4.39, 2.8, 6.05], "Sc66": [9.19, 6.71, 8.6], "Sc67": [9.34, 5.32, 5.41], "Sc68": [2.61, 10.26, 1.5], "Sc69": [2.02, 2.23, 7.72], "Sc70": [4.03, 4.77, 8.87], "Sc71": [5.4, 2.01, 3.08], "Sc72": [3.97, 7.75, 6.91], "Sc73": [6.36, 5.16, 6.64], "Sc74": [5.76, 1.93, 8.77], "Sc75": [3.26, 2.12, 0.15], "Sc76": [9.01, 8.55, 0.05], "Sc77": [5.55, 10.08, 0.5], "Sc78": [1.72, 7.7, 9.99], "Sc79": [8.94, 5.42, 0.62], "Sc80": [-0.39, 10.89, 6.84], "Sc81": [1.17, 5.24, 7.44], "Sc82": [2.37, 3.09, 2.8], "Sc83": [7.77, 2.39, 5.55], "Sc84": [7.61, 10.4, 8.22], "Sc85": [6.18, 7.11, 0.94], "Sc86": [0.82, 4.22, 10.56], "Sc87": [7.37, 8.13, 5.98], "Sc88": [0.87, 7.71, 5.48], "Sc89": [8.61, 7.55, 3.05], "Sc90": [3.53, 5.56, 1.33], "Sc91": [5.51, 10.53, 5.68], "Sc92": [6.29, 7.58, 8.94], "Sc93": [2.85, 10.33, 9.07], "Sc94": [9.14, 3.12, 8.57], "Sc95": [0.04, 0.42, 2.34], "Sc96": [6.23, 3.95, 0.29], "Sc97": [0.89, 6.57, 2.48], "Sc98": [4.29, 8.16, 3.73], "Sc99": [7.44, 10.43, 3.02], "Sc100": [6.1, 5.31, 3.58], "Sc101": [2.54, -0.04, 4.89], "Sc102": [2.83, 5.45, 4.86], "Sc103": [0.22, 2.91, 5.29], "Sc104": [8.21, 1.5, 0.21], "Sc105": [0.36, 1.0, 10.06], "H106": [0.3, 4.58, 3.28]}}, "gap_in_hse06_ev": 5.66, "gap_in_r2scan_ev": 4.41, "levels": [{"charges": "+1/0", "above_valence_edge_in_hse06_ev": 4.85, "below_conduction_edge_in_hse06_ev": 0.81, "above_valence_edge_in_r2scan_ev": 3.93, "notes_on_hse06": ["Here a carrier lies mainly on the film's atoms beyond the defect's first neighbours at charge 0, in a trap that the film has anyway or that the defect made."]}, {"charges": "0/−1", "above_valence_edge_in_hse06_ev": 2.57, "below_conduction_edge_in_hse06_ev": 3.09, "above_valence_edge_in_r2scan_ev": 1.92, "notes_on_hse06": ["Here a carrier lies mainly on the film's atoms beyond the defect's first neighbours at charge 0, in a trap that the film has anyway or that the defect made."]}, {"charges": "+1/−1", "above_valence_edge_in_hse06_ev": 3.71, "below_conduction_edge_in_hse06_ev": 1.95, "above_valence_edge_in_r2scan_ev": 2.92}], "vertical_levels": [{"from_charge": "−1", "to_charge": "0", "above_valence_edge_in_hse06_ev": 0.09, "below_conduction_edge_in_hse06_ev": 5.58}], "states_in_hse06": [{"charge": "+1", "unpaired_electrons": 0, "carriers": "on or beside the defect", "lowest_of_the_charges_tried_at_fermi_levels": "below 3.71 eV", "formation_energy_in_hse06_ev": -3.11, "formation_energy_in_r2scan_ev": -2.24, "correction_included_in_hse06_ev": 0.09, "bonds_of_the_added_H": "O at 1.01 Å", "other_minima": [{"uncorrected_energy_over_this_in_hse06_ev": 0.19, "unpaired_electrons": 0}], "unpaired_electrons_tried_in_either_method": [0], "starts": {"HSE06": 2, "r²SCAN": 26}, "largest_force_ev_per_angstrom": 0.038, "relaxed_positions_of_atoms_that_moved_over_0.15_angstrom": {"O5": [10.07, 4.78, 9.35], "O7": [7.43, 6.2, 5.12], "O9": [4.74, 6.58, 2.49], "O10": [10.29, 7.47, 9.88], "O13": [8.83, 9.14, 6.85], "O14": [5.57, 3.85, 2.24], "O18": [10.73, 4.69, 1.28], "O19": [6.62, 9.11, 4.45], "O25": [7.3, 6.12, 2.52], "O28": [6.11, 3.73, 5.15], "O31": [7.59, 6.68, 7.66], "O32": [1.63, 9.63, 10.58], "O40": [8.16, 4.15, 1.15], "O43": [2.12, 7.45, 3.93], "O46": [9.26, 9.61, 3.27], "O47": [4.6, 6.48, 5.1], "O52": [7.48, 6.6, 10.62], "O54": [8.97, 1.41, 2.11], "O63": [3.53, 3.65, 4.43], "Sc64": [9.56, 3.28, 2.34], "Sc66": [9.28, 7.56, 8.18], "Sc73": [6.58, 5.07, 6.83], "Sc76": [8.89, 8.54, 0.16], "Sc79": [9.28, 5.58, 0.09], "Sc85": [6.08, 7.15, 1.06], "Sc89": [8.61, 7.72, 3.08], "Sc98": [4.04, 8.09, 3.7], "Sc100": [5.85, 5.31, 3.8], "Sc104": [8.26, 1.35, 0.12], "H106": [-2.96, 5.56, 2.08]}}, {"charge": "0", "unpaired_electrons": 1, "carriers": "some trapped elsewhere in the film", "formation_energy_in_hse06_ev": 1.74, "formation_energy_in_r2scan_ev": 1.69, "bonds_of_the_added_H": "O at 1.00 Å", "atoms_with_most_spin": [{"atom": "Sc66", "spin": 0.35, "from_the_added_atom_angstrom": 5.6, "bonds": "O at 2.01, O at 2.03, O at 2.05, O at 2.12, O at 2.19 Å"}, {"atom": "Sc80", "spin": 0.18, "from_the_added_atom_angstrom": 7.5, "bonds": "O at 2.01, O at 2.04, O at 2.07, O at 2.08, O at 2.26 Å"}], "other_minima": [{"uncorrected_energy_over_this_in_hse06_ev": 0.16, "unpaired_electrons": 1}, {"uncorrected_energy_over_this_in_hse06_ev": 1.23, "unpaired_electrons": 1, "carriers": "on or beside the defect"}], "unpaired_electrons_tried_in_either_method": [1], "starts": {"HSE06": 3, "r²SCAN": 24}, "largest_force_ev_per_angstrom": 0.011, "relaxed_positions_of_atoms_that_moved_over_0.15_angstrom": {"O5": [10.08, 4.72, 9.34], "O7": [7.47, 6.18, 5.09], "O9": [4.65, 6.56, 2.49], "O10": [10.19, 7.36, 9.96], "O12": [9.6, 7.15, 1.54], "O13": [8.64, 9.15, 6.79], "O14": [5.67, 3.83, 2.21], "O18": [10.73, 4.71, 1.26], "O19": [6.55, 9.07, 4.41], "O22": [1.96, 1.84, 5.63], "O25": [7.23, 6.07, 2.51], "O27": [2.13, 5.24, 2.91], "O28": [6.17, 3.7, 5.16], "O29": [8.34, 3.93, 6.87], "O30": [1.31, 0.44, 8.17], "O31": [7.55, 6.67, 7.64], "O32": [1.49, 9.67, 10.44], "O33": [0.9, 9.76, 5.82], "O40": [8.19, 4.09, 1.16], "O41": [7.93, 8.7, 9.37], "O43": [2.12, 7.5, 3.97], "O47": [4.63, 6.59, 5.13], "O52": [7.3, 6.31, 10.62], "O54": [8.99, 1.4, 2.12], "O56": [2.03, 7.26, 0.97], "O61": [4.82, 5.66, 10.81], "O62": [3.97, 0.28, 10.63], "O63": [3.74, 3.92, 4.35], "Sc64": [9.6, 3.27, 2.35], "Sc66": [9.3, 7.6, 8.18], "Sc68": [2.46, 10.01, 1.34], "Sc73": [6.62, 5.04, 6.82], "Sc76": [8.9, 8.55, 0.21], "Sc78": [1.57, 7.73, 9.92], "Sc79": [9.26, 5.54, 0.07], "Sc80": [-0.46, 10.74, 6.93], "Sc82": [2.47, 3.22, 2.86], "Sc85": [6.02, 7.11, 1.07], "Sc86": [0.9, 4.08, 10.53], "Sc87": [7.16, 8.0, 6.03], "Sc88": [0.8, 7.85, 5.53], "Sc89": [8.53, 7.67, 3.14], "Sc90": [3.3, 5.71, 1.21], "Sc92": [6.27, 7.41, 9.09], "Sc96": [6.33, 4.1, 0.26], "Sc97": [0.75, 6.66, 2.48], "Sc98": [4.08, 8.14, 3.73], "Sc100": [5.75, 5.22, 3.79], "Sc101": [2.6, 0.09, 4.78], "Sc102": [2.69, 5.59, 4.86], "Sc104": [8.27, 1.36, 0.12], "Sc105": [0.42, 0.86, 10.02], "H106": [-3.0, 5.52, 2.12]}}, {"charge": "−1", "unpaired_electrons": 0, "lowest_of_the_charges_tried_at_fermi_levels": "above 3.71 eV", "formation_energy_in_hse06_ev": 4.32, "formation_energy_in_r2scan_ev": 3.61, "correction_included_in_hse06_ev": 0.06, "bonds_of_the_added_H": "Sc at 2.09, Sc at 2.21, Sc at 2.27, Sc at 2.27 Å", "unpaired_electrons_tried_in_either_method": [0], "starts": {"HSE06": 2, "r²SCAN": 20}, "largest_force_ev_per_angstrom": 0.019, "relaxed_positions_of_atoms_that_moved_over_0.15_angstrom": {"O4": [3.88, 9.16, 5.32], "O5": [10.07, 4.83, 9.15], "O7": [7.21, 6.0, 5.13], "O9": [4.74, 6.68, 2.42], "O10": [10.46, 7.64, 9.92], "O11": [0.26, 3.26, 7.41], "O12": [9.75, 7.33, 1.67], "O13": [8.85, 9.31, 6.95], "O14": [5.32, 4.01, 2.12], "O16": [0.57, 4.91, 5.34], "O18": [10.61, 4.66, 1.26], "O19": [6.93, 9.03, 4.46], "O25": [7.29, 6.27, 2.41], "O28": [6.0, 3.55, 4.93], "O31": [7.53, 6.58, 7.66], "O32": [1.94, 9.55, 10.7], "O36": [9.0, 3.42, 4.41], "O40": [8.01, 3.69, 1.26], "O41": [7.96, 8.61, 9.4], "O43": [1.8, 7.45, 3.94], "O45": [1.63, 10.37, 3.2], "O46": [9.32, 9.7, 3.18], "O47": [4.39, 6.42, 4.95], "O49": [2.17, 6.68, 6.53], "O50": [9.41, 7.32, 4.82], "O52": [7.51, 6.29, 10.6], "O54": [9.05, 1.41, 2.15], "Sc64": [9.59, 3.27, 2.54], "Sc66": [9.22, 6.65, 8.75], "Sc67": [9.22, 5.27, 5.29], "Sc72": [3.89, 7.66, 6.79], "Sc73": [6.51, 5.05, 6.78], "Sc79": [8.75, 5.59, 1.14], "Sc81": [0.97, 5.22, 7.52], "Sc85": [6.08, 7.23, 1.0], "Sc87": [7.69, 7.98, 6.07], "Sc88": [0.62, 7.76, 5.64], "Sc89": [8.45, 7.9, 3.17], "Sc91": [5.63, 10.36, 5.61], "Sc95": [0.12, 0.56, 2.3], "Sc96": [6.27, 4.13, 0.19], "Sc98": [3.77, 8.02, 3.6], "Sc99": [7.56, 10.61, 2.98], "Sc100": [5.85, 5.39, 3.68], "Sc102": [2.6, 5.35, 4.94], "H106": [-1.06, 5.6, 3.26]}}]}